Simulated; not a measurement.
{"series": "CHNH*, on the clean faces of conductors", "what_changes": "the face", "about": "These values are gathered from the members' own records, and the series may have further members that aren't given here. A pair of members is compared in the methods that have both. The methods disagree on it if two put it in opposite orders, each by more than any stated margin, and it's otherwise too close to tell if one is within that margin. Signs are counted likewise. A percentage is null where the mean size is within the margin. Agreement between methods doesn't show that they're right.", "quantities": [{"quantity": "the energy of CH4(g) + NH3(g) → CHNH* + 2.5 H2(g), in eV", "methods_and_checks": ["Plane-wave PAW DFT. rev-vdW-DF2 made the structures and vibrations, from starts that learned potentials proposed, and r²SCAN+rVV10, optB88-vdW and RPBE are single points on those structures. optB88-vdW is close kin to rev-vdW-DF2, so their agreement shows little, and RPBE has no dispersion, so it binds large fragments too weakly. A star marks what is adsorbed. Each fragment is alone in its cell on a clean face, where a film that grows is crowded and rough. Energies are electronic, with no zero-point energy unless they say so. Against 9 binding energies of H, O and small molecules on Ru, Rh and Ir, derived from measurements, the mean absolute error was 0.33 eV (29% of the mean size) in rev-vdW-DF2, 0.49 (43%) in r²SCAN+rVV10, 0.33 (29%) in optB88-vdW and 0.29 (25%) in RPBE. In rev-vdW-DF2, all of them were too strong. RPBE's error is mostly that of NH₃ and two alkanes, which it binds too weakly or not at all. In rev-vdW-DF2, 7 differences between them of over 0.2 eV (0.61 on average) were 25% off, and 100% had the right sign. So rev-vdW-DF2 missed our pass mark (0.2 eV and 25%, with differences under 50% off and 85% right in sign). Trends between faces are barely tested. No measured case had a halogen, a precursor or a large ligand, or was on Mo or a compound."], "members": [{"member": "Al₃Sc(111)", "rev-vdW-DF2": 0.86, "r²SCAN+rVV10": 1.03, "optB88-vdW": 0.78, "RPBE": 1.65}, {"member": "Al₃Ta(110)", "rev-vdW-DF2": 1.45, "r²SCAN+rVV10": 1.69, "optB88-vdW": 1.32, "RPBE": 1.94}, {"member": "Al₃Ti(110)", "rev-vdW-DF2": 1.23, "r²SCAN+rVV10": 1.5, "optB88-vdW": 1.15, "RPBE": 2.07}, {"member": "C49-TiSi₂(021)", "rev-vdW-DF2": 1.02, "r²SCAN+rVV10": 1.21, "optB88-vdW": 0.98, "RPBE": 1.74}, {"member": "C54-TiSi₂(111)", "rev-vdW-DF2": 1.01, "r²SCAN+rVV10": 1.21, "optB88-vdW": 0.97, "RPBE": 1.79}, {"member": "C54-TiSi₂(131)", "rev-vdW-DF2": 0.53, "r²SCAN+rVV10": 0.67, "optB88-vdW": 0.51, "RPBE": 1.34}, {"member": "Co(0001)", "rev-vdW-DF2": 1.11, "r²SCAN+rVV10": 1.25, "optB88-vdW": 1.18, "RPBE": 2.11}, {"member": "CoAl(110)", "rev-vdW-DF2": 0.63, "r²SCAN+rVV10": 0.66, "optB88-vdW": 0.65, "RPBE": 1.46}, {"member": "CoSi(100)", "rev-vdW-DF2": 1.17, "r²SCAN+rVV10": 1.31, "optB88-vdW": 1.13, "RPBE": 1.82}, {"member": "CsCl-type RuSi(110)", "rev-vdW-DF2": 1.54, "r²SCAN+rVV10": 1.83, "optB88-vdW": 1.54, "RPBE": 2.28}, {"member": "Cu(111)", "rev-vdW-DF2": 2.34, "r²SCAN+rVV10": 2.35, "optB88-vdW": 2.3, "RPBE": 3.1}, {"member": "D0₂₃-ZrAl₃(110)", "rev-vdW-DF2": 0.92, "r²SCAN+rVV10": 1.16, "optB88-vdW": 0.86, "RPBE": 1.7}, {"member": "HfN(100)", "rev-vdW-DF2": 0.94, "r²SCAN+rVV10": 0.95, "optB88-vdW": 0.74, "RPBE": 1.51}, {"member": "HfSi(210)", "rev-vdW-DF2": 0.96, "r²SCAN+rVV10": 1.17, "optB88-vdW": 0.92, "RPBE": 1.8}, {"member": "Ir(111)", "rev-vdW-DF2": 0.83, "r²SCAN+rVV10": 0.9, "optB88-vdW": 0.82, "RPBE": 1.62}, {"member": "IrAl(110)", "rev-vdW-DF2": 1.06, "r²SCAN+rVV10": 1.12, "optB88-vdW": 1.1, "RPBE": 1.85}, {"member": "IrSi(011)", "rev-vdW-DF2": 0.85, "r²SCAN+rVV10": 0.89, "optB88-vdW": 0.88, "RPBE": 1.55}, {"member": "MnP-type RhSi(011)", "rev-vdW-DF2": 1.27, "r²SCAN+rVV10": 1.43, "optB88-vdW": 1.26, "RPBE": 1.99}, {"member": "Mo(110)", "rev-vdW-DF2": -0.18, "r²SCAN+rVV10": -0.15, "optB88-vdW": -0.14, "RPBE": 0.69}, {"member": "Mo(111)", "rev-vdW-DF2": 0.52, "r²SCAN+rVV10": 0.6, "optB88-vdW": 0.59, "RPBE": 1.48}, {"member": "Mo(321)", "rev-vdW-DF2": 0.04, "r²SCAN+rVV10": 0.07, "optB88-vdW": 0.08, "RPBE": 0.87}, {"member": "Mo₃Si(110)", "rev-vdW-DF2": 1.25, "r²SCAN+rVV10": 1.49, "optB88-vdW": 1.26, "RPBE": 2.06}, {"member": "Mo₅Si₃(110)", "rev-vdW-DF2": 0.86, "r²SCAN+rVV10": 1.06, "optB88-vdW": 0.86, "RPBE": 1.72}, {"member": "NbSi₂(10-12)", "rev-vdW-DF2": 0.87, "r²SCAN+rVV10": 1.09, "optB88-vdW": 0.85, "RPBE": 1.68}, {"member": "Ni(111)", "rev-vdW-DF2": 1.21, "r²SCAN+rVV10": 1.35, "optB88-vdW": 1.23, "RPBE": 2.12}, {"member": "NiAl(100)", "rev-vdW-DF2": -0.16, "r²SCAN+rVV10": -0.04, "optB88-vdW": -0.29, "RPBE": 0.56}, {"member": "NiAl(110)", "rev-vdW-DF2": 1.47, "r²SCAN+rVV10": 1.51, "optB88-vdW": 1.47, "RPBE": 2.31}, {"member": "NiSi(010)", "rev-vdW-DF2": 0.7, "r²SCAN+rVV10": 0.71, "optB88-vdW": 0.67, "RPBE": 1.45}, {"member": "NiSi(111)", "rev-vdW-DF2": 0.68, "r²SCAN+rVV10": 0.71, "optB88-vdW": 0.67, "RPBE": 1.54}, {"member": "NiSi₂(111)", "rev-vdW-DF2": 1.7, "r²SCAN+rVV10": 1.89, "optB88-vdW": 1.66, "RPBE": 2.39}, {"member": "Ni₂Al₃(10-11)", "rev-vdW-DF2": 0.12, "r²SCAN+rVV10": 0.19, "optB88-vdW": -0.01, "RPBE": 0.89}, {"member": "Pt(111)", "rev-vdW-DF2": 1.11, "r²SCAN+rVV10": 1.14, "optB88-vdW": 1.11, "RPBE": 1.92}, {"member": "PtSi(011)", "rev-vdW-DF2": 1.43, "r²SCAN+rVV10": 1.48, "optB88-vdW": 1.43, "RPBE": 2.07}, {"member": "Rh(111)", "rev-vdW-DF2": 0.96, "r²SCAN+rVV10": 1.01, "optB88-vdW": 1.01, "RPBE": 1.86}, {"member": "RhAl(110)", "rev-vdW-DF2": 1.26, "r²SCAN+rVV10": 1.38, "optB88-vdW": 1.28, "RPBE": 2.06}, {"member": "Ru(0001)", "rev-vdW-DF2": 0.6, "r²SCAN+rVV10": 0.7, "optB88-vdW": 0.65, "RPBE": 1.48}, {"member": "Ru(10-11)", "rev-vdW-DF2": 0.11, "r²SCAN+rVV10": 0.22, "optB88-vdW": 0.15, "RPBE": 1.03}, {"member": "Ru(10-15)", "rev-vdW-DF2": 0.27, "r²SCAN+rVV10": 0.32, "optB88-vdW": 0.39, "RPBE": 1.28}, {"member": "RuAl(100)", "rev-vdW-DF2": 1.13, "r²SCAN+rVV10": 1.48, "optB88-vdW": 1.0, "RPBE": 1.62}, {"member": "RuAl(110)", "rev-vdW-DF2": 0.6, "r²SCAN+rVV10": 0.67, "optB88-vdW": 0.62, "RPBE": 1.44}, {"member": "ScSi(010)", "rev-vdW-DF2": 1.02, "r²SCAN+rVV10": 1.22, "optB88-vdW": 0.93, "RPBE": 1.81}, {"member": "TaSi₂(10-12)", "rev-vdW-DF2": 0.83, "r²SCAN+rVV10": 1.0, "optB88-vdW": 0.83, "RPBE": 1.72}, {"member": "TiN(100)", "rev-vdW-DF2": 1.84, "r²SCAN+rVV10": 1.94, "optB88-vdW": 1.68, "RPBE": 2.46}, {"member": "TiSi(210)", "rev-vdW-DF2": 1.09, "r²SCAN+rVV10": 1.33, "optB88-vdW": 1.06, "RPBE": 1.94}, {"member": "Ti₅Si₃(0001)", "note": "It has no spin in r²SCAN+rVV10, which would make the slab a stronger magnet. Its energy includes rev-vdW-DF2's change with spin less the clean slab's, of -0.01 eV. It had the program's warning on its electronic state: unconfirmed state.", "rev-vdW-DF2": -0.62, "r²SCAN+rVV10": -0.47, "optB88-vdW": -0.58, "RPBE": 0.42}, {"member": "W(110)", "rev-vdW-DF2": -0.35, "r²SCAN+rVV10": -0.45, "optB88-vdW": -0.26, "RPBE": 0.49}, {"member": "ZrSi₂(021)", "rev-vdW-DF2": 0.95, "r²SCAN+rVV10": 1.14, "optB88-vdW": 0.89, "RPBE": 1.64}, {"member": "hexagonal MoSi₂(10-11)", "rev-vdW-DF2": 0.65, "r²SCAN+rVV10": 0.81, "optB88-vdW": 0.61, "RPBE": 1.56}, {"member": "tetragonal MoSi₂(110)", "rev-vdW-DF2": 0.41, "r²SCAN+rVV10": 0.54, "optB88-vdW": 0.42, "RPBE": 1.3}, {"member": "tetragonal MoSi₂(112)", "rev-vdW-DF2": 1.48, "r²SCAN+rVV10": 1.66, "optB88-vdW": 1.45, "RPBE": 2.21}, {"member": "tetragonal WSi₂(112)", "rev-vdW-DF2": 1.36, "r²SCAN+rVV10": 1.5, "optB88-vdW": 1.34, "RPBE": 2.03}, {"member": "β-Mo₂N(001)", "rev-vdW-DF2": 0.32, "r²SCAN+rVV10": 0.49, "optB88-vdW": 0.33, "RPBE": 1.3}, {"member": "γ-TiAl(110)", "rev-vdW-DF2": 0.92, "r²SCAN+rVV10": 1.14, "optB88-vdW": 0.88, "RPBE": 1.87}, {"member": "δ-Ni₂Si(100)", "rev-vdW-DF2": 1.2, "r²SCAN+rVV10": 1.32, "optB88-vdW": 1.18, "RPBE": 1.87}, {"member": "ε-TaN(10-11)", "rev-vdW-DF2": -0.59, "r²SCAN+rVV10": -0.62, "optB88-vdW": -0.65, "RPBE": 0.29}, {"member": "η₂-CuAl(001)", "rev-vdW-DF2": 0.91, "r²SCAN+rVV10": 1.15, "optB88-vdW": 0.75, "RPBE": 1.49}, {"member": "θ-CuAl₂(001)", "rev-vdW-DF2": 0.84, "r²SCAN+rVV10": 1.0, "optB88-vdW": 0.71, "RPBE": 1.44}, {"member": "θ-CuAl₂(101)", "rev-vdW-DF2": 1.4, "r²SCAN+rVV10": 1.48, "optB88-vdW": 1.32, "RPBE": 2.07}], "agreement": {"margin": 0.05, "all methods but RPBE": {"on_each_member's_sign": {"agree": 55, "disagree": 0, "too_close_to_tell": 3}, "on_each_pair's_order": {"agree": 1431, "disagree": 47, "too_close_to_tell": 175}}, "all methods": {"on_each_member's_sign": {"agree": 51, "disagree": 5, "too_close_to_tell": 2}, "on_each_pair's_order": {"agree": 1358, "disagree": 88, "too_close_to_tell": 207}}, "r²SCAN+rVV10 against rev-vdW-DF2": {"on_each_member's_sign": {"agree": 56, "disagree": 0, "too_close_to_tell": 2}, "on_each_pair's_order": {"agree": 1476, "disagree": 10, "too_close_to_tell": 167}, "mean_difference": 0.129, "mean_absolute_difference_as_percent_of_the_mean_size": 14.4, "mean_absolute_difference_in_changes_between_members_as_percent_of_their_mean_size": 16.1}, "optB88-vdW against rev-vdW-DF2": {"on_each_member's_sign": {"agree": 56, "disagree": 0, "too_close_to_tell": 2}, "on_each_pair's_order": {"agree": 1491, "disagree": 11, "too_close_to_tell": 151}, "mean_difference": -0.0243, "mean_absolute_difference_as_percent_of_the_mean_size": 5.6, "mean_absolute_difference_in_changes_between_members_as_percent_of_their_mean_size": 11.7}, "RPBE against rev-vdW-DF2": {"on_each_member's_sign": {"agree": 52, "disagree": 5, "too_close_to_tell": 1}, "on_each_pair's_order": {"agree": 1422, "disagree": 44, "too_close_to_tell": 187}, "mean_difference": 0.79, "mean_absolute_difference_as_percent_of_the_mean_size": 85.3, "mean_absolute_difference_in_changes_between_members_as_percent_of_their_mean_size": 22.1}}}]}